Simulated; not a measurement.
{"formula": "Sr2Pd2Sn", "space_group": "Fdd2", "property": "electric field gradients and quadrupole couplings", "method": {"name": "r²SCAN", "program": "our DFT code", "known_error": "In our tests on 74 crystals, 83 quadrupole couplings of various elements lay typically 10% from the measured ones, and within 25% four times in five, though small ones can be far off."}, "notes": ["The gradients are for atoms at rest. Vzz is the tensor's principal value of largest size. A coupling is the size of eQVzz/h, for the isotope's tabulated quadrupole moment Q (Stone, IAEA, INDC(NDS)-0833, 2021).", "Spin–orbit coupling is left out, which can move the gradients at and beside Sn. In our tests it moved some heavy elements' by next to nothing, and Bi's in Bi₂Se₃ by over half.", "The gradient at Pd is what is left of large parts that cancel. In our repeats of gradients over 0.3 × 10²¹ V/m² that passed our other checks, our DFT code's and VASP's sizes differed by over a quarter at 3 of 36 sites of Pd and 12 of 55 of Pt."], "caution": "Some of these results are doubtful; see the notes after them.", "values": {"sites": {"Sr": {"Vzz_1e21_V_per_m2": -5.55, "asymmetry": 0.55, "Vzz_axis": "towards a neighbouring Sn", "isotope": "87Sr", "quadrupole_coupling_size_MHz": 41.0, "highest_NQR_line_MHz": 6.66}, "Pd": {"Vzz_1e21_V_per_m2": -11.7, "asymmetry": 0.74, "isotope": "105Pd", "quadrupole_coupling_size_MHz": 187, "highest_NQR_line_MHz": 51.6}, "Sn": {"Vzz_1e21_V_per_m2": -3.7, "asymmetry": 0.73}}}, "structure": {"cell": {"a": 10.605, "b": 16.4, "c": 5.961}, "sites": [["Sr", "16b", 0.082, 0.2018, 0], ["Pd", "16b", 0.0858, 0.1254, 0.5037], ["Sn", "8a", 0, 0, 0.2532]], "relaxed_in": "r²SCAN", "starting_structure": "a calculated one, made by putting other elements into a structure from the Materials Project or the Crystallography Open Database and relaxing it with the learned potential PET-OMat"}, "ground_state": {"method": "r²SCAN", "program": "our DFT code", "energy_above_hull_meV_per_atom": 0, "magnetic_order": "none"}, "notes_on_the_results": {"notes": ["At Pd and Sn, a coarser mesh of k-points may change the gradient by up to a quarter, or by 0.04 × 10²¹ V/m² where it is small.", "The remaining notes are on the crystal's structure and ground state.", "Learned potentials relaxed some other structures of this formula and put them higher, and DFT didn't calculate them, so one may still be lower."]}, "run_times": {"this_property": ["Our DFT code, r²SCAN single point with electric field gradients, 2 runs (10 atoms): 20 s (768 k-points) and 40 s (1,500 k-points) on 16 vCPUs (AMD EPYC)."]}}